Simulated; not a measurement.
{"title": "Co-reactant's ligand exchange, on α-cristobalite SiO₂(101) with 4.9 single silanols per nm²: first FeCp₂ binds at O–H and loses Cp as CpH; and in this step H₂O replaces the grafted group's Cp with OH, releasing CpH, helped by one H₂O from the gas, which passes the proton on", "sort": "co-reactant's ligand exchange", "process": "Steps of this sort occur in a co-reactant's half-cycle of atomic layer deposition. These molecules and this surface are one of many combinations that were calculated for comparison, and need not be a working process.", "equation": "O–Fe(C₅H₅)* + H₂O + H₂O → O–Fe(OH)* + CpH + H₂O", "notation": "A star marks what is bound to the surface. The atoms before a grafted atom count the surface's hydrogens that its ligands have taken, and it may be bonded to more. Cp is cyclopentadienyl. Energies from the gas include the helping molecule's own adsorption.", "surface": "α-cristobalite SiO₂(101) with 4.9 single silanols per nm², carrying the product of O–H* + FeCp₂ → O–Fe(C₅H₅)* + CpH. Its Fe atom is bonded to one O and one OH of the face's own", "molecules": ["FeCp₂, bis(cyclopentadienyl)iron", "H₂O, water", "CpH, cyclopentadiene"], "series": [{"series": "on α-cristobalite SiO₂(101) with 4.9 single silanols per nm²: first M(C₅H₅)₂ binds at O–H and loses Cp as CpH; and in this step H₂O replaces the grafted group's Cp with OH, releasing CpH, helped by one H₂O from the gas, which passes the proton on", "what_changes": "the central atom M", "here": "Fe"}, {"series": "on α-cristobalite SiO₂(101) with 4.9 single silanols per nm²: first FeL₂ binds at O–H and loses L as HL; and in this step H₂O replaces the grafted group's L with OH, releasing HL, helped by one H₂O from the gas, which passes the proton on", "what_changes": "the ligand L", "here": "Cp"}, {"series": "on α-cristobalite SiO₂(101) with 4.9 single silanols per nm²: first FeCp₂ binds at O–H and loses Cp as CpH; and in this step H₂O replaces the grafted group's Cp with OH, releasing CpH, with or without a helper, whose own adsorption counts in energies from the gas", "what_changes": "the helping molecule", "here": "one H₂O from the gas, which passes the proton on"}], "method": {"slab": "The slab was cut from the bulk crystal, with two sheets of tetrahedra. Its lowest layers are held at the bulk's places, and their cut bonds are capped with H. Its top was annealed with the learned potential PET-MAD-S 1.6, and r²SCAN+rVV10 then chose among several forms. The cell has r²SCAN+rVV10's own lattice constants. For this record DFT relaxed all but the 40 held atoms of the slab's 122 (FeSi₃₂C₅H₂₀O₆₄), in a periodic cell of 12.86 by 12.86 Å at 99° (1.63 nm²) that is 25 Å high.", "dft": "Plane-wave PAW DFT in our DFT code, with a cutoff of 540 eV (around which the plane waves fade out), the Γ point alone, Gaussian smearing of 0.01 eV and a dipole correction. Each gas is one molecule in a box, at the same cutoff. Structures were converged on r²SCAN+rVV10's own forces, to 0.03 eV/Å unless a doubt says otherwise, by our optimiser, in which a learned potential only chooses the next point. Each energy is then a single point with a search for lower electronic states, magnetic ones included. The values in HSE06-D3(BJ), rev-vdW-DF2, RPBE and ωB97M-V are such single points on r²SCAN+rVV10's structures, and not those methods' own minima or saddles. RPBE has no dispersion term, so can put a state that dispersion binds, as it does a large adsorbed molecule, far too high.", "search": "Paths were searched with the potential PET-MAD (PET-MAD-S 1.6, learned from r²SCAN without spin), with D3(BJ) added. From 2 choices of reacting atoms it relaxed 234 poses with the bonds half made, tried to climb from 20 of them to saddles, and drove the bonds from 20 other starts, and found 23 paths, repeats included. A second learned potential made 139 further searches for saddles and relaxed 200 poses of the adsorbed gas. The path that is given began as the second potential's proposal. 10 of the lowest paths were then tried in DFT. The record gives one that runs downhill from the gas if there is one, and otherwise the lowest, preferring those without side reactions. Each saddle has a negative curvature in DFT, and was followed down on both sides. A lower path, or another reaction altogether, may exist. Any barrier between the gas and the path's start wasn't searched for in DFT. For the product, DFT also began from a like step's form, with this step's elements put in and relaxed on a learned potential.", "zero_point_terms": "They are harmonic, from the vibrations of 17 atoms at and around the reacting bonds, with all the others held. Each is for r²SCAN+rVV10's own states, and needn't suit a method whose value is between others.", "warnings": "The optimiser's points go through the program's interface for dynamics, which can warn of a trajectory's energy whenever the search jumps to an unrelated structure. A real change of electronic state at a given structure shows against its single point, and is then listed as a doubt."}, "known_errors": ["This sort of step missed our check against measurements. Against 4 measured apparent activation energies, of silanes with silica's OH and of water with Al–CH₃, with zero-point terms added, r²SCAN+rVV10 was off by 0.27 eV on average (31% of their mean size), and too low in 2. On the same structures the error was 0.26 eV (30%) in HSE06-D3(BJ), 0.28 eV (33%) in rev-vdW-DF2, 0.48 eV (56%) in RPBE. Of 5 differences over 0.3 eV between those cases, r²SCAN+rVV10 had the right sign in 3, and was off by 0.45 eV (55%) on average. One reference was measured in supercritical CO₂, and one is our slope through two measured rates. No barrier of a metal precursor, or on a nitride, was checked. As a rough test of energies, one molecule's ligand exchanges in r²SCAN+rVV10 released this share of a whole cycle's measured heat, which includes the film's condensation: 72% for Al₂O₃.", "In 97 random steps of this kind, searched with one potential, a second search with twice the tries found a path more than 0.1 eV lower, or one with no barrier, in 16, where barriers averaged 0.9 eV. Three slower ones hadn't ended, and neither search can find a mechanism that wasn't among its routes.", "On our structures, mostly of non-metals, VASP's single points repeated 133 of r²SCAN+rVV10's barriers to 0.008 eV on average (1% of their mean size), and 159 reaction energies to 0.012 eV (1%). A finer k-mesh moved such values by under 0.01 eV on average (under 1%), and by 0.17 eV at most.", "Energies are electronic ones, extrapolated to no smearing, with no zero-point, thermal or entropy terms and no spin–orbit coupling. They hold for this slab and coverage, and the slab's size wasn't varied for this case."], "reacting_bonds": {"site_and_mechanism": "at the grafted Fe, with H₂O passing the proton on", "bonds_to_form": ["H124–O126", "H127–C114", "Fe112–O123"], "bonds_to_break": ["O126–H127", "O123–H124"], "bonds_free_to_break_or_stay": ["Fe112–C113", "Fe112–C114", "Fe112–C115", "Fe112–C116", "Fe112–C117"]}, "outcome": "One saddle was found on the path. The path's largest rise is from the path's end to the products apart.", "values": [{"quantity": "barrier", "definition": "The energy of the saddle less that of the adsorbed complex. The path itself starts 0.22 eV above the latter, and no barrier between those two was calculated.", "eV": {"r²SCAN+rVV10": 1.2, "HSE06-D3(BJ)": 1.27, "rev-vdW-DF2": 1.0, "RPBE": 0.91, "ωB97M-V": 1.55}, "agreement": "The slab's 4 methods with dispersion span 0.55 eV, or 46% of r²SCAN+rVV10's value.", "zero_point_term_to_add_eV": {"r²SCAN+rVV10": -0.14}}, {"quantity": "saddle's energy from the gas", "definition": "The energy of the saddle less that of the reactants apart. It's negative where the saddle lies below the gas's level.", "eV": {"r²SCAN+rVV10": -0.36, "HSE06-D3(BJ)": -0.22, "rev-vdW-DF2": -0.33, "RPBE": 0.31, "ωB97M-V": 0.04}, "agreement": "The slab's 4 methods with dispersion disagree on the sign, and span 0.40 eV, or 111% of r²SCAN+rVV10's value. RPBE, without dispersion, has the opposite sign to r²SCAN+rVV10.", "zero_point_term_to_add_eV": {"r²SCAN+rVV10": 0.07}}, {"quantity": "reverse barrier", "definition": "The energy of the saddle less that of the path's end.", "eV": {"r²SCAN+rVV10": 1.37, "HSE06-D3(BJ)": 1.19, "rev-vdW-DF2": 1.27, "RPBE": 1.38, "ωB97M-V": 1.26}, "agreement": "The slab's 4 methods with dispersion span 0.18 eV, or 13% of r²SCAN+rVV10's value.", "zero_point_term_to_add_eV": {"r²SCAN+rVV10": -0.15}}, {"quantity": "largest rise", "definition": "Each method's own largest rise from one state to a later one, between the reactants and the products, among the states that it calculated. In r²SCAN+rVV10 it's from the path's end to the products apart.", "eV": {"r²SCAN+rVV10": 2.01, "HSE06-D3(BJ)": 1.71, "rev-vdW-DF2": 1.86, "RPBE": 1.17, "ωB97M-V": 1.7}, "agreement": "The slab's 4 methods with dispersion span 0.31 eV, or 15% of r²SCAN+rVV10's value.", "zero_point_term_to_add_eV": {"r²SCAN+rVV10": -0.19}}, {"quantity": "adsorption energy", "definition": "The energy of the adsorbed complex less that of the reactants apart. It's negative where the gas binds, before it reacts. Only places near the reacting sites were searched.", "eV": {"r²SCAN+rVV10": -1.56, "HSE06-D3(BJ)": -1.48, "rev-vdW-DF2": -1.34, "RPBE": -0.6, "ωB97M-V": -1.51}, "agreement": "The slab's 4 methods with dispersion agree on the sign, and span 0.22 eV, or 14% of r²SCAN+rVV10's value. RPBE, without dispersion, has the same sign as r²SCAN+rVV10.", "zero_point_term_to_add_eV": {"r²SCAN+rVV10": 0.21}}, {"quantity": "reaction energy", "definition": "The energy of the products apart less that of the reactants apart. It's negative where the step releases energy. The surface after was relaxed from this path's end, and may not be in its lowest form.", "eV": {"r²SCAN+rVV10": 0.28, "HSE06-D3(BJ)": 0.22, "rev-vdW-DF2": 0.26, "RPBE": 0.1, "ωB97M-V": 0.18}, "agreement": "The slab's 4 methods with dispersion agree on the sign, and span 0.10 eV, or 36% of r²SCAN+rVV10's value. RPBE, without dispersion, has the same sign as r²SCAN+rVV10.", "zero_point_term_to_add_eV": {"r²SCAN+rVV10": 0.02}}, {"quantity": "reaction energy to the lowest product found", "definition": "The same equation's energy, to the lowest product found, which DFT relaxed from a form that this or a like step had reached. This case's series take this value. In it O105 is bonded to H109, Si82 and Fe112; Fe112 is bonded to O98, O123 and O105; O123 is bonded to H125 and Fe112.", "eV": {"r²SCAN+rVV10": 0.21, "HSE06-D3(BJ)": 0.15, "rev-vdW-DF2": 0.19, "RPBE": -0.02, "ωB97M-V": 0.14}, "agreement": "The slab's 4 methods with dispersion agree on the sign, and span 0.07 eV, or 33% of r²SCAN+rVV10's value."}, {"quantity": "reaction energy before anything leaves", "definition": "The energy of the path's end less that of the reactants apart.", "eV": {"r²SCAN+rVV10": -1.73, "HSE06-D3(BJ)": -1.41, "rev-vdW-DF2": -1.61, "RPBE": -1.06, "ωB97M-V": -1.23}, "agreement": "The slab's 4 methods with dispersion agree on the sign, and span 0.50 eV, or 29% of r²SCAN+rVV10's value. RPBE, without dispersion, has the same sign as r²SCAN+rVV10.", "zero_point_term_to_add_eV": {"r²SCAN+rVV10": 0.21}}, {"quantity": "desorption energy of what leaves", "definition": "The energy of the products apart less that of the path's end. It includes the surface's relaxation afterwards, and no barrier to it was searched for.", "eV": {"r²SCAN+rVV10": 2.01, "HSE06-D3(BJ)": 1.63, "rev-vdW-DF2": 1.86, "RPBE": 1.17, "ωB97M-V": 1.41}, "agreement": "The slab's 4 methods with dispersion agree on the sign, and span 0.60 eV, or 30% of r²SCAN+rVV10's value. RPBE, without dispersion, has the same sign as r²SCAN+rVV10.", "zero_point_term_to_add_eV": {"r²SCAN+rVV10": -0.19}}], "rate_constants": {"about": "log₁₀ of rates in s⁻¹ over one saddle at one site, by harmonic transition-state theory. Each takes its method's energies, and r²SCAN+rVV10's quantum vibrations of the atoms that the zero-point terms cover, with those under 50 cm⁻¹ raised to that. The spread is that of the methods with dispersion. It isn't the whole error, since tunnelling, other paths, anharmonic motion and the other atoms' entropy are left out. None is given where a barrier is too low for the theory, or from a molecule that the method binds by under 3kT. They haven't been checked against measurements, and aren't rates of growth or etching.", "tables": [{"of": "From the adsorbed complex over the saddle. The molecule can desorb instead, so this doesn't rank gases by how readily they react. The products lie above this saddle, so the whole step can be far slower.", "rates": [{"celsius": 100, "log10_per_second": {"r²SCAN+rVV10": -2.0, "HSE06-D3(BJ)": -2.9, "rev-vdW-DF2": 0.6, "RPBE": 1.9, "ωB97M-V": -6.7}, "spread_in_decades": 7.3}, {"celsius": 200, "log10_per_second": {"r²SCAN+rVV10": 1.0, "HSE06-D3(BJ)": 0.2, "rev-vdW-DF2": 3.0, "RPBE": 4.0, "ωB97M-V": -2.8}, "spread_in_decades": 5.8}, {"celsius": 300, "log10_per_second": {"r²SCAN+rVV10": 2.9, "HSE06-D3(BJ)": 2.3, "rev-vdW-DF2": 4.6, "RPBE": 5.4, "ωB97M-V": -0.2}, "spread_in_decades": 4.8}, {"celsius": 400, "log10_per_second": {"r²SCAN+rVV10": 4.3, "HSE06-D3(BJ)": 3.7, "rev-vdW-DF2": 5.7, "RPBE": 6.4, "ωB97M-V": 1.6}, "spread_in_decades": 4.1}]}, {"of": "Backwards from the path's end over the saddle. The molecule can desorb instead, so this doesn't rank gases by how readily they react.", "rates": [{"celsius": 100, "log10_per_second": {"r²SCAN+rVV10": -3.6, "HSE06-D3(BJ)": -1.2, "rev-vdW-DF2": -2.2, "RPBE": -3.6, "ωB97M-V": -2.1}, "spread_in_decades": 2.4}, {"celsius": 200, "log10_per_second": {"r²SCAN+rVV10": 0.0, "HSE06-D3(BJ)": 1.9, "rev-vdW-DF2": 1.0, "RPBE": -0.1, "ωB97M-V": 1.1}, "spread_in_decades": 1.9}, {"celsius": 300, "log10_per_second": {"r²SCAN+rVV10": 2.3, "HSE06-D3(BJ)": 3.9, "rev-vdW-DF2": 3.2, "RPBE": 2.3, "ωB97M-V": 3.3}, "spread_in_decades": 1.6}, {"celsius": 400, "log10_per_second": {"r²SCAN+rVV10": 3.9, "HSE06-D3(BJ)": 5.3, "rev-vdW-DF2": 4.7, "RPBE": 3.9, "ωB97M-V": 4.8}, "spread_in_decades": 1.4}]}]}, "notes": ["HSE06-D3(BJ)'s values are less sure, since the program warned of the surface before the step and the adsorbed complex (dispersion reference change)."], "states": {"about": "All of these are r²SCAN+rVV10's, unless a key names another method. An atom's number is its place in the cell, and a bonded neighbour is any atom within about 1.3 times the sum of the covalent radii, which at a saddle can be a mere contact. Energies count from the surface before the step, with any arriving gas far away. An imaginary wavenumber is from DFT's curvature along a direction that the optimiser's model gave, so its size is a lower limit. Stiff vibrations are the harmonic ones above 1300 cm⁻¹, of the atoms around the reacting bonds alone. Atoms' moments are Hirshfeld's. A slab's gap and edges are those of the whole thin slab at its k-points, surface states and underside included, so they aren't the material's own. Where a molecule has no bound empty level, its LUMO is a state of its box. The dipole is the whole cell's, and is positive where its positive end is on top.", "in_order": [{"state": "the surface before the step", "is": "a minimum", "lengths_Å": {"Fe112–C113": 2.2, "Fe112–C114": 2.25, "Fe112–C115": 2.34, "Fe112–C116": 2.35, "Fe112–C117": 2.25}, "bonded_neighbours_Å": {"Fe112": "O98 1.84, O104 2.25, C113 2.20, C114 2.25, C117 2.25, C115 2.34, C116 2.35", "C113": "H118 1.08, C114 1.42, C117 1.43, Fe112 2.20", "C114": "H119 1.08, C115 1.42, C113 1.42, Fe112 2.25", "C115": "H120 1.08, C116 1.41, C114 1.42, Fe112 2.34", "C116": "H121 1.08, C115 1.41, C117 1.42, Fe112 2.35", "C117": "H122 1.08, C116 1.42, C113 1.43, Fe112 2.25"}, "bader_charges_e": {"Fe112": 1.25, "C113": -0.16, "C114": -0.15, "C115": -0.12, "C116": -0.12, "C117": -0.18}, "moments_muB": {"cell": 4.0, "Fe112": 3.48, "O98": 0.13}, "gap_eV": {"r²SCAN+rVV10": 1.81, "HSE06-D3(BJ)": 3.98}, "band_edges_from_the_vacuum_eV": {"r²SCAN+rVV10": {"highest_filled": -4.85, "lowest_empty": -3.04}, "HSE06-D3(BJ)": {"highest_filled": -5.85, "lowest_empty": -1.86}}, "dipole_e_Å": 0.03}, {"state": "the first arriving gas", "is": "a molecule of H₂O", "lengths_Å": {"O123–H124": 0.96}, "stiff_vibrations_per_cm": [1642, 3811, 3913], "bonded_neighbours_Å": {"O123": "H124 0.96, H125 0.96", "H124": "O123 0.96"}, "bader_charges_e": {"O123": -1.13, "H124": 0.57}, "homo_lumo_gap_eV": {"r²SCAN+rVV10": 7.22, "HSE06-D3(BJ)": 7.97}}, {"state": "the second arriving gas", "is": "a molecule of H₂O", "lengths_Å": {"O126–H127": 0.96}, "stiff_vibrations_per_cm": [1642, 3811, 3913], "bonded_neighbours_Å": {"O126": "H127 0.96, H128 0.96", "H127": "O126 0.96"}, "bader_charges_e": {"O126": -1.13, "H127": 0.57}, "homo_lumo_gap_eV": {"r²SCAN+rVV10": 7.22, "HSE06-D3(BJ)": 7.97}}, {"state": "the adsorbed complex", "is": "a minimum off the path, the lowest that was found with the gas whole, which may lie at another site", "energy_eV": -1.56, "lengths_Å": {"H124–O126": 3.01, "O126–H127": 0.96, "O123–H124": 0.98, "O123–Fe112": 2.17, "O126–H101": 1.74}, "bonded_neighbours_Å": {"H101": "O97 0.98", "Fe112": "O98 1.92, O123 2.17, C116 2.19, C115 2.27, C117 2.28", "O123": "H125 0.96, H124 0.98, Fe112 2.17", "H124": "O123 0.98", "O126": "H127 0.96, H128 0.98", "H127": "O126 0.96"}, "bader_charges_e": {"H101": 0.65, "Fe112": 1.33, "O123": -1.22, "H124": 0.64, "O126": -1.21, "H127": 0.6, "sum over the atoms from the gas": 0.04}, "moments_muB": {"cell": 4.0, "Fe112": 3.49, "O98": 0.11}, "gap_eV": {"r²SCAN+rVV10": 1.73, "HSE06-D3(BJ)": 3.91}, "dipole_e_Å": 0.11}, {"state": "the path's start", "is": "a minimum", "energy_eV": -1.34, "lengths_Å": {"H124–O126": 1.56, "H127–C114": 3.87, "Fe112–O123": 2.12, "O126–H127": 0.97, "O123–H124": 1.02, "Fe112–C113": 2.33, "Fe112–C114": 2.36, "Fe112–C115": 2.28, "Fe112–C116": 2.21, "Fe112–C117": 2.22}, "other_bonds_since_the_reactants": "O104–Fe112 parted"}, {"state": "the saddle", "is": "a saddle", "energy_eV": -0.36, "lengths_Å": {"H124–O126": 1.0, "H127–C114": 1.35, "Fe112–O123": 1.9, "O126–H127": 1.3, "O123–H124": 1.63, "Fe112–C113": 2.79, "Fe112–C114": 2.87, "Fe112–C115": 2.52, "Fe112–C116": 2.15, "Fe112–C117": 2.33}, "angles_deg": {"H127–O126–H124": 97, "O123–H124–O126": 158, "O126–H127–C114": 176, "Fe112–C114–H127": 73, "H124–O123–Fe112": 101, "C113–Fe112–O123": 88, "C114–Fe112–O123": 92, "C115–Fe112–O123": 119, "C116–Fe112–O123": 141, "C117–Fe112–O123": 110}, "imaginary_wavenumber_per_cm": 886, "bonded_neighbours_Å": {"Fe112": "O98 1.85, O123 1.90, C116 2.15, C117 2.33", "C113": "H118 1.08, C117 1.39, C114 1.44", "C114": "H119 1.09, H127 1.35, C113 1.44, C115 1.45", "C115": "H120 1.08, C116 1.40, C114 1.45", "C116": "H121 1.08, C115 1.40, C117 1.45, Fe112 2.15", "C117": "H122 1.08, C113 1.39, C116 1.45, Fe112 2.33", "O123": "H125 0.96, Fe112 1.90", "H124": "O126 1.00", "O126": "H128 0.98, H124 1.00", "H127": "C114 1.35"}, "bader_charges_e": {"Fe112": 1.29, "C113": -0.06, "C114": -0.21, "C115": -0.1, "C116": -0.19, "C117": -0.15, "O123": -1.25, "H124": 0.65, "O126": -1.2, "H127": 0.43}, "moments_muB": {"cell": 4.0, "Fe112": 3.49, "O98": 0.15, "O123": 0.11}, "gap_eV": {"r²SCAN+rVV10": 2.08, "HSE06-D3(BJ)": 4.06}, "dipole_e_Å": 0.54, "other_bonds_since_the_reactants": "O104–Fe112 parted"}, {"state": "the path's end", "is": "a minimum", "energy_eV": -1.73, "lengths_Å": {"H124–O126": 0.99, "H127–C114": 1.1, "Fe112–O123": 1.92, "O126–H127": 2.59, "O123–H124": 2.85, "Fe112–C113": 3.28, "Fe112–C114": 3.01, "Fe112–C115": 2.12, "Fe112–C116": 2.1, "Fe112–C117": 2.87}, "bonded_neighbours_Å": {"Fe112": "O98 1.82, O123 1.92, O126 2.10, C116 2.10, C115 2.12", "C113": "H118 1.08, C117 1.35, C114 1.50", "C114": "H127 1.10, H119 1.10, C113 1.50, C115 1.51", "C115": "H120 1.08, C116 1.40, C114 1.51, Fe112 2.12", "C116": "H121 1.08, C115 1.40, C117 1.47, Fe112 2.10", "C117": "H122 1.08, C113 1.35, C116 1.47", "O123": "H125 0.96, Fe112 1.92", "H124": "O126 0.99", "O126": "H128 0.97, H124 0.99, Fe112 2.10", "H127": "C114 1.10"}, "bader_charges_e": {"Fe112": 1.5, "C113": -0.05, "C114": 0.03, "C115": -0.17, "C116": -0.17, "C117": -0.05, "O123": -1.23, "H124": 0.65, "O126": -1.24, "H127": 0.04}, "moments_muB": {"cell": 4.0, "Fe112": 3.6, "O98": 0.19, "O123": 0.13}, "gap_eV": {"r²SCAN+rVV10": 2.15, "HSE06-D3(BJ)": 4.11}, "dipole_e_Å": 0.71, "other_bonds_since_the_reactants": "Fe112–O126 formed, and O104–Fe112 parted"}, {"state": "the surface after the step", "is": "a minimum", "lengths_Å": {"Fe112–O123": 1.84}, "stiff_vibrations_per_cm": [3879], "bonded_neighbours_Å": {"Fe112": "O98 1.83, O123 1.84, O104 2.22", "O123": "H125 0.96, Fe112 1.84"}, "bader_charges_e": {"Fe112": 1.38, "O123": -1.25}, "moments_muB": {"cell": 4.0, "Fe112": 3.59, "O123": 0.14, "O98": 0.13}, "gap_eV": {"r²SCAN+rVV10": 2.03, "HSE06-D3(BJ)": 4.38}, "band_edges_from_the_vacuum_eV": {"r²SCAN+rVV10": {"highest_filled": -4.68, "lowest_empty": -2.64}, "HSE06-D3(BJ)": {"highest_filled": -6.16, "lowest_empty": -1.78}}, "dipole_e_Å": 0.09}, {"state": "the first leaving gas", "is": "a molecule of C₅H₆", "lengths_Å": {"H127–C114": 1.1}, "bonded_neighbours_Å": {"C113": "H118 1.08, C117 1.35, C114 1.50", "C114": "H127 1.10, H119 1.10, C115 1.50, C113 1.50", "C115": "H120 1.08, C116 1.35, C114 1.50", "C116": "H121 1.08, C115 1.35, C117 1.46", "C117": "H122 1.08, C113 1.35, C116 1.46", "H127": "C114 1.10"}, "bader_charges_e": {"C113": -0.05, "C114": 0.02, "C115": -0.05, "C116": -0.04, "C117": -0.04, "H127": 0.03}, "homo_lumo_gap_eV": {"r²SCAN+rVV10": 4.15, "HSE06-D3(BJ)": 5.0}}, {"state": "the second leaving gas", "is": "a molecule of H₂O", "lengths_Å": {"H124–O126": 0.96}, "stiff_vibrations_per_cm": [1643, 3811, 3914], "bonded_neighbours_Å": {"H124": "O126 0.96", "O126": "H124 0.96, H128 0.96"}, "bader_charges_e": {"H124": 0.57, "O126": -1.13}, "homo_lumo_gap_eV": {"r²SCAN+rVV10": 7.22, "HSE06-D3(BJ)": 7.97}}]}, "structures": {"about": "Positions in Å of the reacting groups and the atoms that hold them, with the vacuum along +z. The slab is periodic in its plane, so two bonded atoms may be printed a cell apart. The minima and saddles are r²SCAN+rVV10's.", "the path's start": "O98 1.28 11.51 13.71; Fe112 0.79 10.95 15.43; C113 0.04 10.81 17.63; C114 -0.25 9.57 17.03; C115 -1.11 9.79 15.93; C116 -1.36 11.19 15.85; C117 -0.63 11.83 16.89; H118 0.67 10.98 18.49; H119 0.13 8.61 17.35; H120 -1.52 9.04 15.27; H121 -1.99 11.68 15.12; H122 -0.64 12.89 17.13; O123 2.74 10.25 15.87; H124 2.73 9.26 15.67; H125 3.01 10.33 16.79; O126 2.74 7.73 15.38; H127 2.04 7.39 14.80; H128 3.58 7.64 14.88", "the saddle": "O98 1.19 11.47 13.78; Fe112 1.52 10.78 15.47; C113 1.18 9.42 17.88; C114 1.67 8.36 17.02; C115 0.83 8.39 15.84; C116 -0.08 9.44 15.96; C117 0.15 10.10 17.23; H118 1.58 9.66 18.85; H119 2.02 7.42 17.43; H120 0.89 7.70 15.01; H121 -0.88 9.67 15.26; H122 -0.42 10.91 17.64; O123 3.20 11.37 16.13; H124 4.01 9.96 16.23; H125 3.24 11.92 16.92; O126 4.15 8.97 16.31; H127 2.92 8.66 16.62; H128 4.41 8.63 15.42", "the path's end": "O98 1.10 11.15 13.81; Fe112 1.83 11.25 15.47; C113 1.63 11.00 18.74; C114 1.62 9.68 18.03; C115 0.79 9.96 16.80; C116 0.28 11.27 16.89; C117 0.85 11.89 18.09; H118 2.20 11.19 19.64; H119 1.13 8.91 18.65; H120 0.36 9.18 16.20; H121 -0.57 11.66 16.35; H122 0.67 12.92 18.38; O123 2.80 12.90 15.59; H124 4.19 10.49 14.99; H125 2.99 13.26 16.46; O126 3.49 9.96 15.46; H127 2.62 9.31 17.82; H128 3.51 9.10 15.01"}, "run_times": ["search for the lowest product with the learned potential PET-MAD and D3(BJ), 2 runs (128 to 133 atoms): 450 to 475 s each on 16 vCPUs (AMD EPYC, Intel Xeon).", "first guesses at the step's saddles with the learned potential PET-MAD and D3(BJ), 2 runs (128 to 133 atoms): 663 to 702 s each on 16 vCPUs (AMD EPYC).", "relaxations with a learned potential, and not DFT, 3 runs (114 to 128 atoms): 37 to 69 s each on one shared H100.", "checks of the proposed structures with the learned potential PET-MAD and D3(BJ), 3 runs (128 to 133 atoms): 86 to 597 s each on 8 vCPUs (AMD EPYC).", "r²SCAN+rVV10 relaxation in our DFT code, with the learned potential PET-MAD choosing the steps, 28 runs (112 to 128 atoms): 32 to 1,409 s each on 16 vCPUs (AMD EPYC, AMD EPYC 9755, Intel Xeon).", "r²SCAN+rVV10 single point in our DFT code, with a search for lower electronic states, 31 runs (112 to 128 atoms): 43 to 1,394 s each on 16 vCPUs (AMD EPYC, AMD EPYC 9755, Intel Xeon, Intel Xeon 6975P-C, Intel Xeon Platinum 8488C).", "r²SCAN+rVV10 relaxation of a molecule in our DFT code, with the learned potential PET-MAD choosing the steps, 5 runs (3 to 21 atoms): 12 to 92 s each on 8 vCPUs (AMD EPYC, Intel Xeon).", "r²SCAN+rVV10 single point of a molecule in our DFT code, with a search for lower electronic states, 5 runs (3 to 21 atoms): 15 to 186 s each on 8 vCPUs (AMD EPYC, AMD EPYC 9755, Intel Xeon).", "search for the step's paths with the learned potential PET-MAD and D3(BJ) (128 atoms): 9,020 s on 16 vCPUs (AMD EPYC).", "searches for saddles and their ends with a learned potential, and not DFT, 3 runs (128 atoms): 21 to 498 s each on one shared H100.", "turning groups about their bonds, with no energies: 2 s on 4 vCPUs (Intel Xeon).", "r²SCAN+rVV10 search for saddles and their ends in our DFT code, with the learned potential PET-MAD choosing the steps (128 atoms): 6,395 s on 16 vCPUs (AMD EPYC).", "rev-vdW-DF2 single point in our DFT code, with a search for lower electronic states, 2 runs (114 to 122 atoms): 117 to 158 s each on 16 vCPUs (AMD EPYC, AMD EPYC 9755).", "RPBE single point in our DFT code, with a search for lower electronic states, 2 runs (114 to 122 atoms): 75 to 133 s each on 16 vCPUs (AMD EPYC, AMD EPYC 9755).", "HSE06-D3(BJ) single point in our DFT code, with a search for lower electronic states, 2 runs (114 to 122 atoms): 24 s each on one H100.", "ωB97M-V single point in our DFT code, with a search for lower electronic states, 2 runs (114 to 122 atoms): 54 to 73 s each on one H100.", "rev-vdW-DF2 single point of a molecule in our DFT code, with a search for lower electronic states, 3 runs (3 to 11 atoms): 11 to 18 s each on 8 vCPUs (AMD EPYC, Intel Xeon).", "RPBE single point of a molecule in our DFT code, with a search for lower electronic states, 3 runs (3 to 11 atoms): 6 to 12 s each on 8 vCPUs (AMD EPYC, Intel Xeon).", "HSE06-D3(BJ) single point of a molecule in our DFT code, with a search for lower electronic states, 3 runs (3 to 11 atoms): 12 to 26 s each on 8 vCPUs (AMD EPYC).", "ωB97M-V single point of a molecule in our DFT code, with a search for lower electronic states, 3 runs (3 to 11 atoms): 34 to 90 s each on 8 vCPUs (AMD EPYC, Intel Xeon).", "rev-vdW-DF2 single points on 4 structures in our DFT code, with a search for lower electronic states (128 atoms): 534 s on 16 vCPUs (AMD EPYC 9755).", "RPBE single points on 4 structures in our DFT code, with a search for lower electronic states (128 atoms): 636 s on 16 vCPUs (Intel Xeon).", "HSE06-D3(BJ) single points on 4 structures in our DFT code, with a search for lower electronic states (128 atoms): 88 s on one H100.", "ωB97M-V single points on 4 structures in our DFT code, with a search for lower electronic states (128 atoms): 225 s on one H100.", "r²SCAN+rVV10 force constants by finite differences in our DFT code, 5 runs (114 to 128 atoms): 860 to 3,371 s each on 16 vCPUs (AMD EPYC 9755, Intel Xeon, Intel Xeon 6975P-C).", "r²SCAN+rVV10 force constants by finite differences in our DFT code, 3 runs (3 to 11 atoms): 35 to 198 s each on 8 vCPUs (AMD EPYC, Intel Xeon)."]}